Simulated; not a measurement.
{"title": "Diffusion of K through Ru₂Al₃, by Al vacancies", "series": ["Guests in Ru₂Al₃, on the Al site", "K in intermetallic compounds, on a host atom's site"], "method": "Plane-wave PAW DFT in our DFT code, in a neutral periodic cell of the ideal crystal, of fixed size, at 0 K, with no zero-point energy or spin–orbit coupling. The learned potential PET-MAD-S 1.6 proposed starting structures, and gives none of the values. r²SCAN relaxed them with quicker settings: a 2×2×2 k-mesh, a smearing of 0.2 eV, coarser grids, larger cores for a host's late metals, and plane waves that fade out around 390 eV. r²SCAN's energies are single points at those structures, on a 5×5×5 mesh (interpolated from a coarser one) with that cutoff at 450 eV and a search for lower electronic and magnetic states, and are extrapolated from a smearing of 0.1 eV to none. PBEsol, RPBE and optB86b-vdW gave single points on the coarse mesh, with spin only where r²SCAN has moments and with those structures stretched to each one's own lattice, and take r²SCAN's correction for the mesh.", "search": "The potential found 22 forms and tried 111 paths between them. r²SCAN then made 23 relaxations, screened the saddles that could matter by single points, and made 5 climbing-image elastic bands, from bent starts. No saddle's vibrations were calculated. The search allows one vacancy, within 5.0 Å of the guest, and at most one host atom on a wrong site, so it leaves out clusters of vacancies. This is diffusion through the perfect lattice, while in a real film grain boundaries are often much faster.", "definitions": "The migration barrier is the highest saddle of the lowest path found on which the guest can travel without end, over the defect's lowest form. The pair has to travel as a whole, so the vacancy must also get round the guest, or leave it and come back. A binding energy is positive where the two attract. The activation energies are the highest saddle over the lone guest on its site, with and without the cost of making the vacancy, and hold at low temperature while few guests are paired. But where a vacancy costs less than the binding energy, most guests on these sites are paired in equilibrium, so the one with equilibrium vacancies counts from the pair, and equals the migration barrier. Clusters aren't allowed for. A guest that prefers another sort of site has to pay that difference too. A removed host atom goes to a reservoir at either of two limits. Each is where the host meets that pure element (hexagonal close-packed Ru; face-centred cubic Al) or, if that comes first, where the other element's vacancies cost nothing. Each method has its own limits, which are named as in r²SCAN. These are outer bounds, which ignore antisites, the host's other compounds and any that the guest would form. A relaxation volume is by how much the defect would swell the crystal at a fixed shape (which the bulk modulus also assumes), and directions are on the conventional cell's three axes.", "known_errors": "Against measurements, the main method's activation energies with equilibrium vacancies, taken at a pure element's chemical potential or midway between the two and not at these records' narrower limits, were 51% off on average (2.25 eV, and at worst 101% too high, for Mo in MoSi₂) for 10 cases in TiC, ZrC, NbC, NiAl, MoSi₂, TiSi₂, CoSi₂ and TiN, and 9 were too high. That misses our mark for the values. The other functionals erred alike. The cell's size and the search's limits explain a part. The rest, which wasn't tested, is probably that real samples are off stoichiometry, and diffuse by clusters of defects or along boundaries. So diffusion in a real film may be many decades faster. The barrier wasn't checked apart from the other terms. In tests, a final mesh 1.6 times as dense moved 9 barriers by 0.01 eV on average (0.4% of their size, and 0.03 eV at most), and 21 vacancies' formation energies by 0.03 eV on average (1.4% of their size, and 0.13 eV at most). Cells of twice the size moved 14 barriers by 0.09 eV on average (3.0% of their size, and 0.39 eV at most), and 12 vacancies' formation energies by 0.07 eV on average (2.3% of their size, and 0.29 eV at most). VASP in our DFT code's place moved 7 barriers by 0.01 eV on average (0.3% of their size, and 0.02 eV at most), and 4 vacancies' formation energies by 0.01 eV on average (0.3% of their size, and 0.02 eV at most). The search can miss a lower path or form. Of 53 routes that a test searched again, twice as hard and with other potentials, 4 ended with a saddle or a resting form over 0.1 eV lower, and 2 with one that much higher, by up to 23% of the barrier. Binding energies are less sure in proportion. The denser mesh moved 7 of them by 0.03 eV on average (9% of their size, and 0.06 eV at most), and the larger cells moved 10 by 0.04 eV (10%, and 0.14 eV at most).", "doubts": ["Some of these results are doubtful; see the notes after them."], "host": {"name": "Ru₂Al₃", "structure": "Os₂Al₃ type", "space_group": "I4/mmm (139)", "r²SCAN lattice constants, Å": [3.077, 3.077, 14.287], "r²SCAN bulk modulus, GPa": 194, "supercell": "125 sites, at least 13.01 Å from their images", "formation energy, eV per atom": {"r²SCAN": -0.77, "PBEsol": -0.67, "RPBE": -0.67, "optB86b-vdW": -0.67}, "r²SCAN mean Bader charges, e": {"Ru": -2.96, "Al": 1.98}, "r²SCAN chemical potentials, in eV from the pure elements'": {"Ru-rich": {"Ru": 0.0, "Al": -1.28}, "Al-rich": {"Ru": -1.91, "Al": 0.0}}}, "values": {"migration barrier, eV": {"r²SCAN": 2.21, "PBEsol": 1.95, "RPBE": 1.9, "optB86b-vdW": 1.88}, "vacancy's formation energy, eV": {"against pure Al": {"r²SCAN": 3.28, "PBEsol": 3.15, "RPBE": 2.89, "optB86b-vdW": 2.98}, "Ru-rich": {"r²SCAN": 2.0, "PBEsol": 2.03, "RPBE": 1.77, "optB86b-vdW": 1.87}, "Al-rich": {"r²SCAN": 3.28, "PBEsol": 3.15, "RPBE": 2.89, "optB86b-vdW": 2.98}}, "activation energy with equilibrium vacancies, eV": {"Ru-rich": {"r²SCAN": 3.02, "PBEsol": 2.97, "RPBE": 2.65, "optB86b-vdW": 2.77}, "Al-rich": {"r²SCAN": 4.3, "PBEsol": 4.09, "RPBE": 3.78, "optB86b-vdW": 3.89}}, "binding energy of the lowest pair, eV": {"r²SCAN": 1.19, "PBEsol": 1.01, "RPBE": 1.02, "optB86b-vdW": 0.98}, "activation energy at a fixed concentration of vacancies, eV": {"r²SCAN": 1.02, "PBEsol": 0.94, "RPBE": 0.88, "optB86b-vdW": 0.9}, "directions": "That barrier is for travel within the (0 0 1) plane or any equivalent. A vacancy that goes further than 5.0 Å from the guest wasn't tried, and might open more directions at that barrier.", "migration barrier in all three dimensions (an upper bound), eV": {"r²SCAN": 4.24, "PBEsol": 3.88, "RPBE": 3.72, "optB86b-vdW": 3.78}, "agreement": "r²SCAN, PBEsol, RPBE and optB86b-vdW put the migration barrier from 1.88 to 2.21 eV, a spread of 15% of r²SCAN's value."}, "rates": {"about": "Each is log₁₀ of a rate in s⁻¹, as ν exp(−E/kT) with that functional's energy. ν is 6.9 THz, the frequency in a sine-shaped well of the limiting hop's r²SCAN height, length and mass. That leaves out the entropy and the number of equivalent hops, which can add two or more decades, and an error of 0.1 eV is 0.75 decades at 400 °C.", "one pair's passages over the highest saddle": {"100 °C": {"r²SCAN": -17.0, "PBEsol": -13.5, "RPBE": -12.9, "optB86b-vdW": -12.5}, "400 °C": {"r²SCAN": -3.7, "PBEsol": -1.8, "RPBE": -1.4, "optB86b-vdW": -1.2}, "800 °C": {"r²SCAN": 2.5, "PBEsol": 3.7, "RPBE": 3.9, "optB86b-vdW": 4.0}}}, "the lowest form, in r²SCAN": {"form": "The guest lies off the sites, 0.93 Å from the nearest. Empty sites: Al (0.9 Å from the guest), Al (1.8 Å from the guest).", "guest's nearest atoms' distances, Å": {"Ru": [2.55, 2.56, 2.98, 2.98], "Al": [2.69, 2.69, 2.8, 2.8, 3.05]}, "guest's Bader charge, e": 0.48, "guest's Bader volume, Å³": 13.5, "guest's moment, μB": 0.0, "relaxation volume, Å³": 4.2, "atoms around the guest (x y z from it, Å)": "Ru -1.05 1.05 2.08; Ru 0.52 -0.52 -2.45; Al 2.18 1.14 -1.07; Al -1.14 -2.18 -1.07; Al -2.68 -0.54 0.62; Al 0.54 2.68 0.62; Ru -1.09 -2.05 1.88; Ru 2.05 1.09 1.88; Al 2.04 -2.04 -1.01; Al 0.55 -0.55 3.34; Ru 2.04 -2.04 1.86; Ru 0.52 2.55 -2.25; Ru -2.55 -0.52 -2.25"}, "the highest saddle, in r²SCAN": {"on a hop in which": "an atom of Al moves 2.87 Å", "that atom's nearest atoms' distances, Å": {"Ru": [2.42, 2.53, 2.8, 3.12], "Al": [2.5, 2.52, 2.78], "K": [2.68]}, "guest's nearest atoms' distances, Å": {"Al": [2.68, 2.71, 2.72, 2.78, 3.01, 3.02, 3.06, 3.1], "Ru": [2.7, 2.73, 2.75, 2.76, 2.81]}, "guest's Bader charge, e": 0.41, "guest's Bader volume, Å³": 12.5, "guest's moment, μB": 0.0, "relaxation volume, Å³": 6.5, "atoms around the guest (x y z from it, Å)": "Al 2.38 0.98 -0.73; Ru -1.55 1.58 1.55; Al -1.60 1.62 -1.47; Al -1.59 -1.66 -1.45; Ru 1.67 -1.57 1.49; Ru 0.05 -0.02 -2.75; Ru -1.58 -1.64 1.56; Al 1.73 -1.63 -1.45; Ru 1.65 1.59 1.62; Al 0.04 -0.04 3.01; Al 0.11 3.01 0.19; Al -3.05 -0.03 0.24; Al 0.06 -3.09 0.22"}, "path": {"about": "Energies here are r²SCAN's with the quicker settings, over form A, which is the lowest with the final ones. These hops can be repeated without end, and each round advances the guest by 1.54 Å along [0 1 0] on average.", "forms": {"A": {"energy, eV": 0.0, "form": "The guest lies off the sites, 0.93 Å from the nearest. Empty sites: Al (0.9 Å from the guest), Al (1.8 Å from the guest)."}, "B": {"energy, eV": 1.17, "form": "The guest is on a site of Al, 0.34 Å from its centre. Empty site: Al (2.8 Å from the guest)."}}, "hops": [{"from": "A", "to": "B", "in which": "an atom of Al moves 2.87 Å", "top, eV": 2.18}, {"from": "B", "to": "A", "in which": "an atom of Al moves 2.87 Å", "top, eV": 2.18}, {"from": "A", "to": "A", "in which": "the guest moves 0.86 Å", "top, eV": 0.01}]}, "notes_on_the_results": {"doubts": ["A host atom's hop limits the path, and atoms can take wrong sites well under its top. Cycles with two host atoms on wrong sites weren't tried, so the barrier is an upper bound."]}, "run_times": ["r²SCAN relaxation of the perfect supercell, in our DFT code (125 atoms): 48 s on 16 vCPUs (AMD EPYC).", "r²SCAN single points at the full cutoff, on the fine mesh with a search for lower electronic states, and on the coarse mesh, in our DFT code, 6 runs (124 to 125 atoms): 29 to 48 s each on one H100.", "single points in PBEsol, RPBE, optB86b-vdW, in our DFT code, 4 runs (124 to 125 atoms): 10 to 19 s each on one H100.", "relaxations of a reference crystal or molecule in each functional, in our DFT code, 8 runs (1 to 5 atoms): 5 to 53 s each on 8 vCPUs (AMD EPYC).", "a search for forms and paths with the learned potential PET-MAD-S 1.6, which only proposes structures (124 atoms): 1,664 s on 8 vCPUs (AMD EPYC).", "a stretch of the search for the lowest path, which is many r²SCAN relaxations and elastic bands, in our DFT code (124 atoms): 136 s on one H100.", "a search for single sites' forms with the learned potential PET-MAD-S 1.6, which only proposes structures, 2 runs (124 to 125 atoms): 105 to 643 s each on 4 vCPUs (AMD EPYC, Intel Xeon).", "r²SCAN relaxations of one site, in our DFT code, 2 runs (124 to 125 atoms): 110 to 258 s each on 8 vCPUs (AMD EPYC, AMD EPYC 9755)."]}